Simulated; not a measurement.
{"formula": "Cs2LiWF6", "space_group": "Pmmn", "property": "Bader charges", "method": {"name": "r²SCAN+U (U = 3 eV on W), with Bader's analysis of the density", "program": "our DFT code", "known_error": "In our tests on over 100 crystals, our DFT code's and VASP's mean charges of an element differed by 0.01 e in the median, and by about 0.3 e at most, in perchlorates, where our DFT code's match a calculation with all the electrons."}, "notes": ["A Bader charge is not an oxidation state: in a salt it's usually smaller, and in an alloy it also counts how the atoms share the space.", "Our own script averages the atoms' charges, and gives any maximum of the density on a bond between two like atoms of a non-metal or metalloid to those atoms.", "The values leave out spin–orbit coupling.", "The remaining notes are on the crystal's structure and ground state.", "The gap in r²SCAN+U may be too narrow, but a U on Mo or W can also open a gap in a crystal that is really a metal.", "The magnetic orders were compared without spin–orbit coupling, which is strong on W, and can change which is lowest.", "r²SCAN+U can choose the wrong magnetic order, or give one to a crystal that really has none."], "caution": "The crystal's structure or ground state is in some doubt; see the notes after the results.", "structure": {"origin_choice": 2, "cell": {"a": 6.391, "b": 8.043, "c": 6.664}, "sites": [["Cs", "4e", 0.25, 0.5081, 0.2242], ["Li", "2a", 0.25, 0.25, 0.6494], ["W", "2b", 0.25, 0.75, 0.7202], ["F", "4e", 0.25, 0.011, 0.7225], ["F", "4f", 0.5055, 0.25, 0.4933], ["F", "4f", 0.5282, 0.25, 0.0562]], "relaxed_in": "r²SCAN+U (U = 3 eV on W)", "starting_structure": "a calculated one from the Alexandria database"}, "values": {"mean_charges_e": {"Cs": 0.92, "Li": 0.93, "W": 2.18, "F": -0.82}, "mean_basin_volumes_Å3": {"Cs": 31.1, "Li": 3.5, "W": 13.4, "F": 15.4}}, "ground_state": {"method": "r²SCAN+U", "program": "our DFT code", "energy_above_hull_meV_per_atom": 39, "magnetic_order": "ferromagnetic", "kind_of_order_is_decided_in_this_method": false}, "notes_on_the_results": {"notes": ["The remaining notes are on the crystal's structure and ground state.", "The lowest calculated mixture of competing phases rests on the fitted energy of W, with which that metal's compounds are usually off by 0.1 eV for each of its atoms, and seldom by over 0.3. Alloys and other metal-rich compounds of W are left out in r²SCAN+U, and one of them might lower the mixture.", "The magnetic order is undecided, since the lowest states are too close to rank with confidence.", "The gap depends on the order: in r²SCAN+U and on the same k-points, another state, with opposed spins and no net moment, has a gap that is 0.26 eV wider."]}, "run_times": {"this_property": ["Our DFT code, r²SCAN+U single point with Bader charges (20 atoms, 120 k-points, spin-polarised): 47 s on 16 vCPUs (Intel Xeon)."]}}